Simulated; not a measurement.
{"formula": "Cs3MnBr5", "space_group": "I4/mcm", "property": "magnetic ground state among collinear orders", "method": {"name": "r²SCAN+U+rVV10 (U = 1.7 eV on Mn)", "program": "dft", "known_error": "On oxides and halides with a U in our tests, it told rightly whether a magnet has a net moment or is an antiferromagnet in 158 of 184, missed measured ordered moments by 0.3 μB on average, and gave an order to 10 of 11 that really have none. Its competing phases and elements may have used one too. Put on one zero, their energies agreed within 0.13 meV per atom in nine of ten, but about one magnetic run in fifty ended in another state."}, "notes": ["The moments are spins alone, and a site's is that within a sphere whose radius is about 0.4 of its atom's shortest bond.", "In our tests on five chlorides and bromides, the gap in r²SCAN with a U was up to 1.5 eV too narrow."], "caution": "Some of these results are doubtful; see the notes after them.", "values": {"magnetic_order": "ferromagnetic", "kind_of_order_is_decided_in_this_method": false, "net_moment_μB_per_formula_unit": 5.0, "magnetisation_T": 0.17, "site_moments_μB": {"Mn": 4.4}, "list_of_orders": [{"order": "spins opposed in none of the Mn–Mn pairs at 6.68 Å and all at 7.75 Å", "energy_meV_per_magnetic_atom": -0.1}, {"order": "spins opposed in all of the Mn–Mn pairs at 6.68 Å and all at 7.75 Å", "energy_meV_per_magnetic_atom": -0.1}, {"order": "spins opposed in half of the Mn–Mn pairs at 6.68 Å and all at 7.75 Å", "energy_meV_per_magnetic_atom": -0.1}, {"order": "spins opposed in half of the Mn–Mn pairs at 6.68 Å and half at 7.75 Å", "energy_meV_per_magnetic_atom": 0.0}, {"order": "parallel spins", "energy_meV_per_magnetic_atom": 0}]}, "structure": {"cell": {"a": 9.447, "c": 15.492}, "sites": [["Cs", "4a", 0, 0, 0.25], ["Cs", "8h", 0.1553, 0.6553, 0], ["Mn", "4b", 0, 0.5, 0.25], ["Br", "4c", 0, 0, 0], ["Br", "16l", 0.15, 0.65, 0.3462]], "relaxed_in": "r²SCAN+U+rVV10 (U = 1.7 eV on Mn)", "starting_structure": "a calculated one from the Materials Project"}, "ground_state": {"method": "r²SCAN+U+rVV10", "program": "dft", "energy_above_hull_meV_per_atom": 13}, "notes_on_the_results": {"notes": ["By their coarse meshes of k-points, the list's energies can be several meV off.", "The lowest orders that were compared lie within 1 meV per magnetic atom of each other, so in this method the crystal would order only below about 10 K, if at all, unless other pairs of spins couple more strongly.", "The magnetic order is undecided, since the lowest states are too close to rank with confidence. One of them has opposed spins and no net moment, and the values are for another.", "No state is clearly lower than this one, of those found from seven collinear starts. The list's distances and energies, per Mn, are from rougher runs with fewer k-points, on the structure relaxed from parallel spins. With the two compared states relaxed and with the full k-points, the lowest of them lies 0.1 meV per Mn below this state, which is too little to count. The gap depends on the order: in r²SCAN+U+rVV10 and on the same k-points, another state, with opposed spins and no net moment, has a gap that is 0.19 eV wider. The list leaves out further states, from 0.0 up."]}}